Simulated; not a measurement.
{"formula": "Mg3NiAl3Si2", "space_group": "P-62m", "property": "relaxed structure and formation energy", "method": {"name": "r²SCAN", "program": "dft", "known_error": "On alloys and other crystals with few anions or none in our tests, it missed measured formation enthalpies by 0.05 eV per atom and volumes by 1.5% on average. Its competing phases and elements may have used any of our builds. Put on one zero, their energies agreed within 0.13 meV per atom in nine of ten, but about one magnetic run in fifty ended in another state."}, "notes": ["A learned potential took the relaxation's first steps, and DFT finished it. No distortion of lower symmetry was looked for, except any that an order of spins or orbitals brings, so the crystal may be unstable against one.", "The hull is built from a list of measured and predicted phases of these elements, in the same method. Most of those were relaxed by a learned potential and then loosely by DFT, which in a few left the potential's cell as it was.", "In our tests the cohesive energies of 22 transition metals missed by 0.4 eV per atom on average, and a compound carries its elements' errors in proportion.", "The states at the Fermi level are averaged over about 0.1 eV.", "Our list of phases has no other structure of this formula, so none was compared."], "values": {"formation_energy_eV_per_atom": -0.234, "energy_above_hull_meV_per_atom": 51, "cohesive_energy_eV_per_atom": 3.56, "band_gap_eV": 0.0, "states_at_fermi_level_per_eV_per_atom": 0.18, "unenhanced_sommerfeld_coefficient_mJ_per_K2_per_mol_of_atoms": 0.42, "density_g_per_cm3": 3.02, "volume_Å3_per_atom": 16.42, "magnetic_order": "none", "dimensions_of_bonding": 3, "is_polar": false, "nearest_neighbours_Å": {"Ni–Al": 2.51, "Al–Si": 2.58, "Mg–Ni": 2.64}, "neighbours": {"Mg": "1 Ni at 2.64 Å, 4 Si at 2.81 Å and 6 Al (4 at 3.01 and 2 at 3.09 Å)", "Ni": "6 Al at 2.51 Å and 3 Mg at 2.64 Å", "Al": "2 Ni at 2.51 Å, 2 Si at 2.58 Å, 2 Al at 2.76 Å and 6 Mg (4 at 3.01 and 2 at 3.09 Å)", "Si": "3 Al at 2.58 Å and 6 Mg at 2.81 Å"}, "shortest_distances_of_other_pairs_Å": {"Mg–Mg": 3.52, "Si–Si": 3.83, "Ni–Ni": 3.87}, "lowest_mixture_of_other_formulas": [{"formula": "Mg2Si", "space_group": "Fm-3m", "share_of_atoms": 0.5, "formation_energy_eV_per_atom": -0.204, "structure_is_from": "the Materials Project"}, {"formula": "NiAl3", "space_group": "Pnma", "share_of_atoms": 0.444, "formation_energy_eV_per_atom": -0.412, "structure_is_from": "the Materials Project"}, {"formula": "Si", "share_of_atoms": 0.056}], "energy_above_that_mixture_meV_per_atom": 51}, "structure": {"cell": {"a": 6.639, "c": 3.872}, "sites": [["Mg", "3f", 0.3976, 0, 0], ["Ni", "1a", 0, 0, 0], ["Al", "3g", 0.7599, 0, 0.5], ["Si", "2d", "1/3", "2/3", 0.5]], "relaxed_in": "r²SCAN", "before_relaxation": {"source": "a calculated one from the Alexandria database", "space_group": "P-62m", "cell": {"a": 6.715, "c": 3.854}, "sites": [["Mg", "3f", 0.3968, 0, 0], ["Ni", "1a", 0, 0, 0], ["Al", "3g", 0.7583, 0, 0.5], ["Si", "2d", "1/3", "2/3", 0.5]]}}, "notes_on_the_results": {"notes": ["The formation energy is relative to hcp Mg, ferromagnetic fcc Ni, fcc Al and diamond Si.", "No moments survive from a start with parallel spins."]}, "run_times": {"relaxation_and_ground_state": ["The learned potential PET-OMat, first guess at the structure, which DFT may not use (9 atoms): 9 s on 4 vCPUs (AMD EPYC).", "r²SCAN single point, 4 runs (9 atoms): from 8 s (243 k-points, light settings) to 14 s (832 k-points) on 4 vCPUs (AMD EPYC), summing to 45 s.", "r²SCAN relaxation (9 atoms, 360 k-points, 6 steps): 18 s on 4 vCPUs (AMD EPYC).", "r²SCAN relaxation (9 atoms, 832 k-points, 4 steps): 8 s on 16 vCPUs (AMD EPYC).", "r²SCAN single point with band energies (9 atoms, 360 k-points, bands at 144 k-points): 14 s on 4 vCPUs (AMD EPYC).", "Together these used 7.9 vCPU-minutes."]}}